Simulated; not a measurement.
{"title": "Ir dissolved in ZrC", "series": ["Guests in ZrC, between the sites", "Guests in ZrC, on the C site", "Guests in ZrC, on the Zr site", "Ir in conducting carbides, between the sites", "Ir in conducting carbides, on a metal's site", "Ir in conducting carbides, on a non-metal's site"], "method": "Plane-wave PAW DFT in our DFT code, in a neutral periodic cell of the ideal crystal, of fixed size, at 0 K, with no zero-point energy or spin–orbit coupling. The learned potentials PET-MAD-S 1.6 and PET-OMat-S 1.0 proposed starting structures, and give none of the values. r²SCAN relaxed them with quicker settings: a 2×2×2 k-mesh, a smearing of 0.2 eV, coarser grids, larger cores for a host's late metals, and plane waves that fade out around 390 eV. r²SCAN's energies are single points at those structures, on a 5×5×5 mesh (interpolated from a coarser one) with that cutoff at 570 eV and a search for lower electronic and magnetic states, and are extrapolated from a smearing of 0.1 eV to none. PBEsol, RPBE and optB86b-vdW gave single points on the coarse mesh, with spin only where r²SCAN has moments and with those structures stretched to each one's own lattice, and take r²SCAN's correction for the mesh.", "definitions": "A solution energy is that of putting one guest atom in the crystal, and is positive where that costs energy. The guest comes from face-centred cubic Ir. A removed host atom goes to a reservoir at either of two limits. Each is where the host meets that pure element (hexagonal close-packed Zr; diamond) or, if that comes first, where the other element's vacancies cost nothing. Each method has its own limits, which are named as in r²SCAN. These are outer bounds, which ignore antisites, the host's other compounds and any that the guest would form. A relaxation volume is by how much the defect would swell a free crystal, from the cell's pressure. The strain energy is roughly what that swelling would take off the solution energy, and hasn't been taken off. A route's highest saddle includes the making of any vacancy, and so is its activation energy in equilibrium, along its easiest direction. Routes and sites that aren't listed aren't compared, and may be lower.", "known_errors": "These solution energies haven't been checked against measurements. Interstitials' barriers in compounds haven't been checked against measurements. In compounds, activation energies were on average 51% off the measured ones, and 9 of 10 were too high. That misses our mark for the values. In tests, a final mesh 1.6 times as dense moved 9 solution energies by 0.03 eV on average (0.9% of their size, and 0.06 eV at most). Cells of twice the size moved 15 solution energies by 0.05 eV on average (1.4% of their size, and 0.19 eV at most). VASP in our DFT code's place moved 9 solution energies by 0.01 eV on average (0.3% of their size, and 0.03 eV at most).", "doubts": ["Some of these results are doubtful; see the notes after them."], "host": {"name": "ZrC", "structure": "rock salt", "space_group": "Fm-3m (225)", "r²SCAN lattice constants, Å": [4.712, 4.712, 4.712], "r²SCAN bulk modulus, GPa": 230, "supercell": "128 sites, at least 13.33 Å from their images", "formation energy, eV per atom": {"r²SCAN": -1.06, "PBEsol": -0.93, "RPBE": -0.92, "optB86b-vdW": -0.99}, "r²SCAN mean Bader charges, e": {"Zr": 2.0, "C": -2.0}, "r²SCAN chemical potentials, in eV from the pure elements'": {"Zr-rich (where C vacancies cost nothing)": {"Zr": -0.98, "C": -1.14}, "C-rich": {"Zr": -2.13, "C": 0.0}}}, "sites": {"on the Zr site": {"solution energy, eV": {"against pure Zr": {"r²SCAN": 4.67, "PBEsol": 4.49, "RPBE": 4.37, "optB86b-vdW": 4.5}, "Zr-rich (where C vacancies cost nothing)": {"r²SCAN": 3.69, "PBEsol": 3.59, "RPBE": 3.41, "optB86b-vdW": 3.71}, "C-rich": {"r²SCAN": 2.54, "PBEsol": 2.63, "RPBE": 2.53, "optB86b-vdW": 2.52}}, "agreement": "r²SCAN, PBEsol, RPBE and optB86b-vdW put its value against pure Zr from 4.37 to 4.67 eV, a spread of 6% of r²SCAN's value.", "in r²SCAN": {"guest's nearest atoms' distances, Å": {"C": [2.34, 2.34, 2.34, 2.34, 2.34, 2.34]}, "guest's Bader charge, e": 0.42, "guest's Bader volume, Å³": 16.5, "guest's moment, μB": 0.0, "relaxation volume, Å³": -6.6, "those distances in the perfect crystal, Å": {"C": [2.36, 2.36, 2.36, 2.36, 2.36, 2.36]}, "guest's distance from the site, Å": 0.0, "largest move of a host atom, Å": 0.03, "strain energy of the fixed cell, eV": 0.02, "atoms around the guest (x y z from it, Å)": "C 0.00 -2.34 0.00; C -2.34 0.00 0.00; C 0.00 0.00 -2.34; C 0.00 0.00 2.34; C 2.34 0.00 0.00; C 0.00 2.34 0.00; Zr -2.34 -2.34 0.00; Zr 0.00 -2.34 -2.34; Zr -2.34 0.00 -2.34; Zr 0.00 -2.34 2.34; Zr 2.34 -2.34 0.00; Zr -2.34 0.00 2.34; Zr 2.34 0.00 -2.34; Zr -2.34 2.34 0.00; Zr 0.00 2.34 -2.34; Zr 2.34 0.00 2.34; Zr 0.00 2.34 2.34; Zr 2.34 2.34 0.00"}}, "on the C site": {"solution energy, eV": {"against pure C": {"r²SCAN": 4.88, "PBEsol": 5.12, "RPBE": 4.79, "optB86b-vdW": 4.97}, "Zr-rich (where C vacancies cost nothing)": {"r²SCAN": 3.74, "PBEsol": 4.15, "RPBE": 3.91, "optB86b-vdW": 3.78}, "C-rich": {"r²SCAN": 4.88, "PBEsol": 5.12, "RPBE": 4.79, "optB86b-vdW": 4.97}}, "agreement": "r²SCAN, PBEsol, RPBE and optB86b-vdW put its value against pure C from 4.79 to 5.12 eV, a spread of 7% of r²SCAN's value.", "in r²SCAN": {"guest's nearest atoms' distances, Å": {"Zr": [2.53, 2.53, 2.53, 2.53, 2.53, 2.53]}, "guest's Bader charge, e": -1.65, "guest's Bader volume, Å³": 21.7, "guest's moment, μB": 0.0, "relaxation volume, Å³": 16.4, "those distances in the perfect crystal, Å": {"Zr": [2.36, 2.36, 2.36, 2.36, 2.36, 2.36]}, "guest's distance from the site, Å": 0.01, "largest move of a host atom, Å": 0.18, "strain energy of the fixed cell, eV": 0.12, "atoms around the guest (x y z from it, Å)": "Zr 0.00 0.00 -2.53; Zr -2.53 0.00 0.01; Zr 0.00 -2.53 0.01; Zr 0.00 2.53 0.01; Zr 2.53 0.00 0.01; Zr 0.00 0.00 2.53; C -2.37 0.00 -2.37; C 0.00 -2.38 -2.37; C -2.38 -2.38 0.01; C 0.00 2.38 -2.37; C 2.38 0.00 -2.37; C -2.38 2.38 0.01; C 2.38 2.38 0.01; C 2.38 -2.38 0.01; C 0.00 2.38 2.38; C -2.38 0.00 2.39; C 2.38 0.00 2.38; C 0.00 -2.38 2.39"}}, "added, as an interstitial": {"solution energy, eV": {"r²SCAN": 6.97, "PBEsol": 7.0, "RPBE": 6.72, "optB86b-vdW": 7.05}, "agreement": "r²SCAN, PBEsol, RPBE and optB86b-vdW put it from 6.72 to 7.05 eV, a spread of 5% of r²SCAN's value.", "in r²SCAN": {"form": "The guest is on a site of C, 0.17 Å from its centre. An atom of C (2.1 Å from the guest) lies off the sites, 1.5 Å from an atom of C.", "guest's nearest atoms' distances, Å": {"C": [2.08], "Zr": [2.54, 2.55, 2.56, 2.57, 2.59, 2.63]}, "guest's Bader charge, e": -1.33, "guest's Bader volume, Å³": 20.4, "guest's moment, μB": 0.0, "relaxation volume, Å³": 23.2, "atoms around the guest (x y z from it, Å)": "C 1.03 -1.50 -1.01; Zr 0.03 0.26 -2.52; Zr 2.54 0.26 -0.01; Zr -2.56 0.17 0.04; Zr -0.02 0.17 2.56; Zr -0.29 -2.55 0.31; Zr 0.00 2.63 0.02; C 0.17 -2.13 -2.07; C 2.09 -2.12 -0.15; C -2.47 -2.24 0.05; C -2.38 0.17 -2.34; C -0.04 -2.24 2.48; C 2.35 0.17 2.39; C -2.39 0.15 2.40; C 2.44 0.23 -2.43; C -0.01 2.54 -2.35; C 2.36 2.54 0.02; C -2.40 2.54 0.03; C -0.01 2.53 2.41", "strain energy of the fixed cell, eV": 0.23}}}, "compared": {"Zr-rich (where C vacancies cost nothing)": {"lowest of these sites": {"r²SCAN": "Zr site", "PBEsol": "Zr site", "RPBE": "Zr site", "optB86b-vdW": "Zr site"}, "each route's highest saddle over the guest on its lowest site, or in a pair with a vacancy where that lies lower, eV": {"as an interstitial": {"r²SCAN": 5.21, "PBEsol": 5.17, "RPBE": 4.93, "optB86b-vdW": 5.29}, "by Zr vacancies": {"r²SCAN": 10.82, "PBEsol": 10.49, "RPBE": 9.37, "optB86b-vdW": 11.17}, "by C vacancies": {"r²SCAN": 2.8, "PBEsol": 2.7, "RPBE": 2.58, "optB86b-vdW": 2.74}}, "such a pair's depth under the lowest site, with its vacancy paid for and with no clusters, eV": {"on C sites": {"r²SCAN": 0.31, "PBEsol": -0.14, "RPBE": -0.13, "optB86b-vdW": 0.32}}, "lowest of these routes": {"r²SCAN": "by C vacancies", "PBEsol": "by C vacancies", "RPBE": "by C vacancies", "optB86b-vdW": "by C vacancies"}}, "C-rich": {"lowest of these sites": {"r²SCAN": "Zr site", "PBEsol": "Zr site", "RPBE": "Zr site", "optB86b-vdW": "Zr site"}, "each route's highest saddle over the guest on its lowest site, eV": {"as an interstitial": {"r²SCAN": 6.05, "PBEsol": 6.13, "RPBE": 5.81, "optB86b-vdW": 6.16}, "by Zr vacancies": {"r²SCAN": 9.37, "PBEsol": 9.53, "RPBE": 8.49, "optB86b-vdW": 9.67}, "by C vacancies": {"r²SCAN": 5.93, "PBEsol": 5.61, "RPBE": 5.21, "optB86b-vdW": 5.99}}, "lowest of these routes": {"r²SCAN": "by C vacancies", "PBEsol": "by C vacancies", "RPBE": "by C vacancies", "optB86b-vdW": "by C vacancies"}}}, "notes_on_the_results": {"doubts": ["The route by Zr vacancies has doubts, which its own record lists."]}, "run_times": ["r²SCAN relaxation of the perfect supercell, in our DFT code (128 atoms): 56 s on 16 vCPUs (AMD EPYC).", "r²SCAN single points at the full cutoff, on the fine mesh with a search for lower electronic states, and on the coarse mesh, in our DFT code, 6 runs (128 to 129 atoms): 32 to 47 s each on one H100.", "single points in PBEsol, RPBE, optB86b-vdW, in our DFT code, 4 runs (128 to 129 atoms): 10 to 22 s each on one H100.", "relaxations of a reference crystal or molecule in each functional, in our DFT code, 8 runs (1 to 8 atoms): 8 to 30 s each on 8 vCPUs (AMD EPYC, AMD EPYC 9755, Intel Xeon, Intel Xeon 6975P-C).", "a search for single sites' forms with the learned potential PET-OMat-S 1.0, which only proposes structures, 2 runs (128 atoms): 65 to 68 s each on 4 vCPUs (AMD EPYC).", "r²SCAN relaxations of one site, in our DFT code, 2 runs (128 atoms): 221 to 222 s each on 8 vCPUs (AMD EPYC 9755).", "a search for forms and paths with the learned potential PET-OMat-S 1.0, which only proposes structures (129 atoms): 1,491 s on 8 vCPUs (AMD EPYC).", "a stretch of the search for the lowest path, which is many r²SCAN relaxations and elastic bands, in our DFT code (129 atoms): 428 s on one H100."]}